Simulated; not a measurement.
{"formula": "Ba2Bi2O7", "space_group": "Imma", "property": "point defect", "of": {"defect": "O vacancy", "site": ["O", "8h", 0, 0.0915, 0.2851]}, "method": {"name": "r²SCAN supercell at one k-point, searched from several starting structures in PBEsol, corrected for its size, and set against HSE06's band edges", "program": "VASP 6.6.1, with our DFT code for the band edges and the permittivity, and pydefect 0.10.1 for the correction", "known_error": "Seven anion vacancies' levels were 0.6 eV from measured ones on average; formation energies were 0.5 eV off for Schottky and Frenkel pairs, nearly all in halides, and a like calculation of neutral oxygen vacancies was 0.8 eV off."}, "caution": "Some of these results are doubtful; see the notes after them.", "values": {"host_band_gap_eV": 1.43, "stable_charges": [2, 1], "further_charges_may_be_stable": true, "transition_levels": [{"charges": "+2/+1", "above_valence_band_eV": null, "below_conduction_band_eV": null}], "formation_energy_with_fermi_level_at_valence_band_top_eV": {"+2": -1.72, "+1": null}, "formation_energy_with_fermi_level_in_mid_gap_eV": -0.29, "growth_for_these_energies": {"chemical_potentials_from_elements_at_0_K_eV": {"O": -0.19}, "in_equilibrium_with": ["solid BaBiO₃ from the Materials Project"]}}, "structure": {"cell": {"a": 8.011, "b": 11.038, "c": 8.175}, "sites": [["Ba", "4a", 0, 0, 0], ["Ba", "4c", 0.25, 0.25, 0.25], ["Bi", "4b", 0, 0, 0.5], ["Bi", "4d", 0.25, 0.25, 0.75], ["O", "4e", 0, 0.25, 0.8512], ["O", "8h", 0, 0.0915, 0.2851], ["O", "16j", 0.204, 0.1192, 0.5673]], "relaxed_in": "r²SCAN", "starting_structure": "a guess, made by putting other elements into another crystal's structure, and relaxing or resizing it with learned potentials"}, "ground_state": {"method": "r²SCAN", "program": "our DFT code", "energy_above_hull_meV_per_atom": 0, "magnetic_order": "none"}, "notes_on_the_results": {"notes": ["Charges from +2 to 0 were calculated, in a supercell of 88 atoms whose images lie 11.4 Å apart. There, at one mean-value k-point, away from Γ, VASP relaxed seven defect structures with PBEsol, and then, with r²SCAN, the best at each charge that the defect held. A relaxation stops, often at its first step in the second functional, once it is predicted to gain under 4 meV more in the first or 8 meV in the second, and that gain is counted. One that runs out of steps may have up to 50 meV left. The size correction (after Kumagai and Oba) uses a static permittivity of 16.5 to 19.4 by axis. Of three sites it is on the one that is lowest at a charge of +2, by 0.25 and 0.63 eV in PBEsol. Its other charges were started only there, and on another site its levels may differ.", "Aligned by the mean electrostatic potential, HSE06's valence-band top lies 0.79 eV below r²SCAN's, and its conduction-band bottom 0.14 eV above r²SCAN's, whose gap is 0.50 eV with the supercell's settings. These values leave out spin–orbit coupling, which widens the ground state's gap by 0.03 eV. Unless it is said below, a deep level stays put while those edges move, so its depth changes by that edge's shift.", "The level (+2/+1) isn't settled: at a charge of +1, not every starting structure settled in the search for a distortion that traps its electron. It isn't known whether the defect can turn negative.", "At a charge of +2, its nearest Bi (at first 2.03 Å away) moves about 0.15 Å outwards.", "By these energies the crystal can't form from O₂ at 1000 K and 1 bar (−1.10 eV for O), so the growth that needs the least of that gas is taken, whether or not it is the best.", "These further numbers aren't settled. With a calculated band mass of 0.32 free-electron masses, a hydrogen-like model would bind the electron at a charge of +1 by roughly 0.052 eV.", "Whether a charge more negative than +1 is stable isn't known, since that turns on an energy that this method can't give.", "These numbers aren't settled, and are only for information. With the Fermi level at the valence-band top, the formation energy came out at −0.34 eV or less at a charge of +1 and 1.08 eV or less at 0. A bound isn't a run's energy, but that of the next charge with a weakly bound carrier added.", "With the Fermi level less than 0.86 eV above the valence-band top its energy is below zero, so it would form until it had pushed the Fermi level back.", "The remaining notes are on the crystal's structure and ground state.", "At its size, the gap in r²SCAN is typically 20 to 40% too narrow, by our tests, and can be under half the real one."]}, "run_times": {"this_property": ["Our DFT code, r²SCAN single point (22 atoms, 3×3×3 k-mesh): 15 s on 4 vCPUs (AMD EPYC).", "Our DFT code, HSE06 single point with band energies (22 atoms, 48 k-points, bands at 3 k-points): 19 min on 16 vCPUs (AMD EPYC).", "Our DFT code, r²SCAN single point with band energies (22 atoms, 4×4×4 k-mesh, bands at 4 k-points): 18 s on 4 vCPUs (AMD EPYC).", "Our DFT code, r²SCAN DFPT Γ-point phonons, permittivity and Born charges with their ground state (22 atoms, 4×4×4 k-mesh, further k-points of its own for the field's response): 2.5 min on 16 vCPUs (AMD EPYC).", "pydefect, finite-size charge corrections, 7 runs: 2 to 3 s each on 4 vCPUs, summing to 17 s.", "Its runs, timed or not, include those on the perfect crystal, and any on an element, but not those behind its hull of competing phases."]}}